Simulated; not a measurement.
{"formula": "YFe3Al9", "space_group": "C2/m", "property": "electric field gradients and quadrupole couplings", "method": {"name": "r²SCAN", "program": "dft", "known_error": "In our tests on 74 crystals, none a known magnet or with a U, 83 quadrupole couplings lay typically 10% from the measured ones, but small ones can be far off, and in four salts with nearly degenerate d orbitals Fe's Mössbauer splittings were mostly 1.6 to 3 times too large."}, "notes": ["The gradients are for atoms at rest. Vzz is the tensor's principal value of largest size. A coupling is the size of eQVzz/h, for the isotope's tabulated quadrupole moment Q (Stone, IAEA, INDC(NDS)-0833, 2021). A site's number counts its element's sites in the structure's order.", "The gradients are those of the magnetic state, whose order, uneven filling of the orbitals or slight distortion can give a site a gradient or an asymmetry that the structure's symmetry forbids. Where it makes a site's atoms differ, the largest is given. An NQR line leaves out the hyperfine field of that order, which would split it.", "The remaining notes are on the crystal's structure and ground state.", "r²SCAN can give a metal moments that are too large, or that the real one lacks, and can choose the wrong order."], "caution": "Some of these results are doubtful; see the notes after them.", "values": {"sites": {"Y": {"Vzz_1e21_V_per_m2": -2.79, "asymmetry": 0.83}, "Fe1": {"Vzz_1e21_V_per_m2": -0.56, "asymmetry": 0.25}, "Fe2": {"Vzz_1e21_V_per_m2": 3.34, "asymmetry": 0.48}, "Al1": {"Vzz_1e21_V_per_m2": -2.31, "asymmetry": 0.23, "Vzz_axis": "along a (towards a neighbouring Fe)", "isotope": "27Al", "quadrupole_coupling_size_MHz": 8.18, "highest_NQR_line_MHz": 2.43}, "Al2": {"Vzz_1e21_V_per_m2": 2.84, "asymmetry": 0.63, "Vzz_axis": "at 89° to its shortest bond (to Fe)", "isotope": "27Al", "quadrupole_coupling_size_MHz": 10.1, "highest_NQR_line_MHz": 2.84}, "Al3": {"Vzz_1e21_V_per_m2": 1.72, "asymmetry": 0.86, "Vzz_axis": "towards a neighbouring Al", "isotope": "27Al", "quadrupole_coupling_size_MHz": 6.1, "highest_NQR_line_MHz": 1.65}}}, "structure": {"cell": {"a": 5.028, "b": 12.497, "c": 6.682, "beta": 111.28}, "sites": [["Y", "2a", 0, 0, 0], ["Fe", "2d", 0, 0.5, 0.5], ["Fe", "4e", 0.25, 0.25, 0], ["Al", "2c", 0, 0, 0.5], ["Al", "8j", 0.0968, 0.3879, 0.2147], ["Al", "8j", 0.1771, 0.1769, 0.3386]], "relaxed_in": "r²SCAN", "starting_structure": "a calculated one from the Materials Project"}, "ground_state": {"method": "r²SCAN", "program": "dft", "energy_above_hull_meV_per_atom": 0, "magnetic_order": "ferromagnetic"}, "notes_on_the_results": {"notes": ["By Löwdin's projections, Al1's p orbital along the axis of Vzz holds 0.85 electrons, and the two across it 0.72 each on average; Al2's p orbital along the axis of Vzz holds 0.68 electrons, and the two across it 0.83 each on average; Al3's p orbital along the axis of Vzz holds 0.67 electrons, and the two across it 0.79 each on average. These counts move charge from anions to cations, so they compare only between sites with like neighbours, and to about 0.03 electron. In our tests an imbalance of under 0.2 electron followed the gradient poorly.", "At Y, Fe1 and Fe2, a coarser mesh of k-points may change the gradient by up to a quarter, or by 0.04 × 10²¹ V/m² where it is small.", "Where the asymmetry is near 1, Vzz's sign and axis say little."]}, "run_times": {"this_property": ["r²SCAN single point with electric field gradients, 2 runs (13 atoms, spin-polarised): 37 s (450 k-points) and 83 s (1,120 k-points) on 16 vCPUs (AMD EPYC).", "r²SCAN single point (13 atoms, 640 k-points, spin-polarised): 44 s on 16 vCPUs (AMD EPYC).", "Together these used 44 vCPU-minutes."]}}